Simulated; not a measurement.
{"formula": "SrNi3", "space_group": "Pmmn", "property": "Bader charges", "method": {"name": "r²SCAN, with Bader's analysis of the density", "program": "our DFT code", "known_error": "In our tests on over 100 crystals, our DFT code's and VASP's mean charges of an element differed by 0.01 e in the median, and by about 0.3 e at most, in perchlorates, where our DFT code's match a calculation with all the electrons."}, "notes": ["A Bader charge is not an oxidation state: in a salt it's usually smaller, and in an alloy it also counts how the atoms share the space.", "Our own script averages the atoms' charges, and gives any maximum of the density on a bond between two like atoms of a non-metal or metalloid to those atoms.", "Electrons between the atoms, as in an electride, count as an atom's unless the density has a maximum there.", "The remaining notes are on the crystal's structure and ground state.", "r²SCAN can give a metal moments that are too large, or that the real one lacks, and can choose the wrong order."], "caution": "The crystal's structure or ground state is in some doubt; see the notes after the results.", "structure": {"origin_choice": 2, "cell": {"a": 4.011, "b": 6.628, "c": 5.474}, "sites": [["Sr", "2a", 0.25, 0.25, 0.1053], ["Ni", "2b", 0.25, 0.75, 0.402], ["Ni", "4e", 0.25, 0.0652, 0.5871]], "relaxed_in": "r²SCAN", "starting_structure": "a calculated one from the Alexandria database"}, "values": {"mean_charges_e": {"Sr": 1.33, "Ni": -0.44}, "mean_basin_volumes_Å3": {"Sr": 20.3, "Ni": 17.5}}, "ground_state": {"method": "r²SCAN", "program": "our DFT code", "energy_above_hull_meV_per_atom": 33, "magnetic_order": "ferromagnetic", "kind_of_order_is_decided_in_this_method": false}, "notes_on_the_results": {"notes": ["The remaining notes are on the crystal's structure and ground state.", "Another structure of this formula, one from Alexandria in space group P6_3/mmc, lies 6 meV per atom below the crystal.", "The magnetic order is undecided, since the lowest states are too close to rank with confidence."]}, "run_times": {"this_property": ["Our DFT code, r²SCAN single point with Bader charges (8 atoms, 576 k-points, spin-polarised): 63 s on 16 vCPUs (Intel Xeon)."]}}